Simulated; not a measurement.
{"formula": "RbCdCl3", "space_group": "Pnma", "property": "spin–orbit splittings at the band edges", "method": {"name": "r²SCAN with spin–orbit coupling", "program": "dft", "known_error": "In our tests on 11 semiconductors with no atom heavier than tellurium, r²SCAN's split-off energies were typically 5% under the measured ones (in Carrier and Wei, arXiv:cond-mat/0403409), while its gaps are usually too narrow, and its spin splittings have had only one test against measurement (Sakano et al., arXiv:1205.3005)."}, "notes": ["The bands, and so the gap, were made self-consistent with spin–orbit coupling, with no atom moved.", "The crystal has an inversion, which with time reversal keeps every level twofold, so no band's spins are split.", "Coordinates of k are in the reciprocal axes of the conventional cell.", "The remaining notes are on the crystal's structure and ground state.", "The gap of a halide in r²SCAN+rVV10 is typically 25 to 35% too narrow, by our tests."], "caution": "The crystal's structure or ground state is in some doubt; see the notes after the results.", "structure": {"cell": {"a": 8.882, "b": 4.017, "c": 14.893}, "sites": [["Rb", "4c", 0.0745, 0.25, 0.1736], ["Cd", "4c", 0.334, 0.25, 0.9434], ["Cl", "4c", 0.2125, 0.25, 0.7909], ["Cl", "4c", 0.331, 0.25, 0.5043], ["Cl", "4c", 0.4737, 0.25, 0.1012]], "relaxed_in": "r²SCAN+rVV10", "starting_structure": "a measured one from the Crystallography Open Database"}, "values": {"r²SCAN_gap_without_the_coupling_eV": 4.38, "r²SCAN_gap_with_the_coupling_eV": 4.37, "valence_top_at": "near k = (0, 0.21, 0.5)", "conduction_bottom_at": "Γ", "valence_spin_splitting_meV": 0, "valence_spin_splitting_coefficient_α_eV_Å": 0, "conduction_spin_splitting_meV": 0, "conduction_spin_splitting_coefficient_α_eV_Å": 0}, "ground_state": {"method": "r²SCAN+rVV10", "program": "dft", "energy_above_hull_meV_per_atom": 0, "magnetic_order": "none"}, "notes_on_the_results": {"notes": ["Without the coupling, neither edge is a threefold level that lies clear of the other bands, so no split-off energy is given.", "The remaining notes are on the crystal's structure and ground state.", "Learned potentials relaxed some other structures of this formula and put them higher, and DFT didn't calculate them, so one may still be lower."]}, "run_times": {"this_property": ["r²SCAN single point, 2 runs (20 atoms): 18 s (20 k-points) and 30 s (84 k-points) on 4 vCPUs (AMD EPYC).", "r²SCAN single point with band energies, 2 runs (20 atoms, 20 k-points): 10 s (bands at 22 k-points) and 18 s (bands at 61 k-points) on 16 vCPUs (AMD EPYC).", "r²SCAN+SOC single point with band energies (20 atoms, 20 k-points, with a search for the band edges over many further k-points): 23 s on 16 vCPUs (AMD EPYC).", "Together these used 17 vCPU-minutes."]}}